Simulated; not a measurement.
{"formula": "CaPb2O2Br2", "space_group": "C2/m", "property": "spin–orbit splittings at the band edges", "method": {"name": "r²SCAN with spin–orbit coupling", "program": "dft", "known_error": "In our tests on 11 semiconductors with no atom heavier than tellurium, r²SCAN's split-off energies were typically 5% under the measured ones (in Carrier and Wei, arXiv:cond-mat/0403409), while its gaps are usually too narrow, and its spin splittings have had only one test against measurement (Sakano et al., arXiv:1205.3005)."}, "notes": ["The bands, and so the gap, were made self-consistent with spin–orbit coupling, with no atom moved.", "The crystal has an inversion, which with time reversal keeps every level twofold, so no band's spins are split.", "Coordinates of k are in the reciprocal axes of the conventional cell.", "The remaining notes are on the crystal's structure and ground state.", "The gap in r²SCAN+rVV10 is typically 20 to 30% too narrow, by our tests.", "With spin–orbit coupling a gap in r²SCAN+rVV10 is usually too narrow, so it needn't be nearer the real one than the gap without."], "structure": {"cell": {"a": 12.817, "b": 3.897, "c": 8.104, "beta": 124.68}, "sites": [["Ca", "2a", 0, 0, 0], ["Pb", "4i", 0.1845, 0, 0.7748], ["O", "4i", 0.1964, 0, 0.066], ["Br", "4i", 0.4251, 0, 0.6885]], "relaxed_in": "r²SCAN+rVV10", "starting_structure": "a calculated one, made by putting other elements into a structure from the Materials Project or the Crystallography Open Database and relaxing it with the learned potential PET-OMat"}, "values": {"r²SCAN_gap_without_the_coupling_eV": 2.84, "r²SCAN_gap_with_the_coupling_eV": 2.69, "valence_top_at": "zone-boundary point k = (0, 0, 0.5)", "conduction_bottom_at": "near k = (0.96, 0, −0.27)", "valence_spin_splitting_meV": 0, "valence_spin_splitting_coefficient_α_eV_Å": 0, "conduction_spin_splitting_meV": 0, "conduction_spin_splitting_coefficient_α_eV_Å": 0}, "ground_state": {"method": "r²SCAN+rVV10", "program": "dft", "energy_above_hull_meV_per_atom": 0, "magnetic_order": "none"}, "notes_on_the_results": {"notes": ["Without the coupling, neither edge is a threefold level that lies clear of the other bands, so no split-off energy is given."]}, "run_times": {"this_property": ["r²SCAN single point, 2 runs (7 atoms): 9 s (60 k-points) and 17 s (240 k-points) on 4 vCPUs (Intel Xeon).", "r²SCAN single point with band energies, 3 runs (7 atoms, 60 k-points): from 11 s (bands at 35 k-points) to 25 s (bands at 140 k-points) on 4 vCPUs (Intel Xeon), summing to 47 s.", "r²SCAN+SOC single point with band energies (7 atoms, 60 k-points, with a search for the band edges over many further k-points): 15 s on 16 vCPUs (Intel Xeon).", "Together these used 8.9 vCPU-minutes."]}}